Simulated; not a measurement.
{"material": "HfNi₂Si₂ on AlN(000-1)", "family": "contacts to nitride semiconductors", "design": {"semiconductor": "AlN", "face": "(000-1)", "contact": "HfNi2Si2"}, "name": "HfNi₂Si₂ on AlN(000-1)", "semiconductor": "AlN", "semiconductor_face": "(000-1)", "contact": "HfNi2Si2", "contact_structure": "relaxed from COD 1539240", "contact_space_group": "I4/mmm", "spin": "none, so any magnetic order is left out", "terminating_element": null, "segregated_element": null, "method": "Periodic cells of alternating semiconductor and contact, each with two interfaces and its own orientation of the contact, which takes the strain. The learned potential PET-MAD chose each cell's endings and arrangement. Our DFT code then relaxed all but the semiconductor's middle in r²SCAN (PAW, 480 eV). A barrier joins r²SCAN's Fermi level to the bulk's HSE06 band edges through the electrostatic potential in that middle, with spin–orbit coupling in the valence edge. It is the named face's, and the interface energy is the mean of that face's and the opposite one's. The interface energy is against the bulk semiconductor and the strained contact, whose strain energy is the learned potential's, at the chemical potentials given, which are in the middle of any range that is left free, and against the pure element for any added atoms. That with no reservoir has each cell at the potentials that favour it least, of those that the two crystals allow. A relaxation has settled once its forces are under 0.12 eV/Å and the next step promises under 0.03 eV, or once they are under 0.35 eV/Å and two steps have gained under 0.03 eV.", "check_against_measurements": {"summary": "This method failed its comparison with measurements on such contacts. Against published electron barriers of 13 contacts on GaN and AlN, it was 1.16 eV off (root mean square), though studies of n-type and p-type layers differ by more than that among themselves. Within one study, the difference between two contacts was 1.00 eV off, which is worse than the 0.42 eV of predicting none. AlGaN₂, BN, most compounds and interface energies are unchecked. That comparison came before the search was made to favour stoichiometric faces, and a rerun of most of its cases was still worse than predicting none. The calculated gaps of GaN and AlN are 3.15 and 5.61 eV, against a measured 3.43 (Liu et al., MRS Proceedings) and 6.02 (Physical Review B 82, 075208, 2010). So these values are this method's, and aren't known to be a real contact's.", "properties": {}}, "notes": ["on this polar face the barrier is rough, as the potential's slope in the semiconductor's middle is followed in a straight line to the face", "every interface is clean and at 0 K; the search lets the outer 3 to 4 Å of each crystal mix, which for a reactive metal can take up most or all of the contact, as that may be only 11 Å thick", "the search is short and can miss the lowest arrangement, and the barriers have no image lowering or band bending", "the k-mesh is shifted to leave out the zone's centre, so states at a band's very edge aren't sampled; a negative barrier means that the Fermi level lies in the band, and its size is rough", "VASP supplied the band edges' small steps from the k-mesh to the true extrema, and the spin–orbit shift", "in choosing the cells, any more or less N than a stoichiometric face has was priced at whichever end of the semiconductor's range of chemical potentials favours it least", "the search could add or remove outer atoms, so the element that meets the contact needn't be the one that usually ends this face"], "electron_barrier_eV": 2.22, "hole_barrier_eV": 3.39, "hse06_band_gap_eV": 5.61, "interface_energy_J_per_m2": 2.13, "interface_energy_with_no_reservoir_J_per_m2": 2.67, "values_are": "means over the cells", "cells_without_a_result": 0, "barrier_standard_error_eV": 0.33, "barrier_standard_error_is": "from these cells' scatter", "chemical_potentials_against_the_elements_eV": {"Al": -1.63, "N": -1.63, "Hf": -1.29, "Ni": -0.65, "Si": -0.65}, "cells": [{"contact_face": "(110)", "contact_strains_percent": [2.2, -3.2], "area_angstrom2": 25.1, "formula": "Al27Hf6N27Ni11Si12", "electron_barrier_eV": 1.88, "hole_barrier_eV": 3.72, "interface_energy_J_per_m2": 1.89, "rough_electron_barrier_at_the_opposite_face_eV": 2.48, "k_mesh": [6, 6, 1], "largest_force_eV_per_angstrom": 0.099, "relaxation_settled": true, "thickest_mixed_layer_angstrom": 0.0, "contact_atoms": 29, "contact_atoms_over_3.6_angstrom_from_the_semiconductors": 20, "structure_from_the_learned_potential": {"lattice_angstrom": [[4.659, 2.69, 0.0], [-4.659, 2.69, 0.0], [-1.29, -0.131, 38.649]], "species": ["Si", "Si", "Hf", "Ni", "Ni", "Hf", "Si", "Si", "Ni", "Al", "Al", "Al", "N", "N", "N", "Al", "Al", "Al", "N", "N", "N", "Al", "Al", "Al", "N", "N", "N", "Al", "Al", "Al", "N", "N", "N", "Al", "Al", "Al", "N", "N", "N", "Al", "Al", "Al", "N", "N", "N", "Al", "Al", "Al", "N", "N", "N", "Al", "Al", "Al", "N", "N", "N", "Al", "Al", "Al", "N", "N", "N", "Si", "Si", "Hf", "Ni", "Ni", "Si", "Hf", "Si", "Ni", "Ni", "Hf", "Si", "Si", "Ni", "Ni", "Hf", "Si", "Si", "Ni", "Ni"], "cartesian_positions_angstrom": [[-0.447, 1.385, -15.756], [-1.641, 3.34, -15.744], [1.273, 3.711, -15.684], [3.592, 2.38, -14.449], [1.277, 1.0, -14.297], [-1.027, 2.348, -13.293], [1.938, 2.745, -12.947], [0.524, 4.69, -12.911], [-3.092, 3.578, -11.771], [-0.032, 5.351, -10.254], [1.557, 2.733, -10.249], [-1.517, 2.672, -10.238], [1.546, 0.902, -9.684], [3.11, 3.578, -9.656], [0.009, 3.585, -9.645], [1.551, 0.898, -7.736], [3.107, 3.585, -7.732], [0.002, 3.587, -7.728], [-1.557, 2.691, -7.185], [1.555, 2.686, -7.179], [0.004, 0.002, -7.179], [-1.554, 2.69, -5.261], [0.002, 0.001, -5.258], [1.554, 2.688, -5.259], [1.553, 0.896, -4.69], [-1.553, 0.896, -4.693], [-0.0, 3.585, -4.694], [1.553, 0.897, -2.781], [-1.553, 0.897, -2.781], [0.0, 3.586, -2.781], [-1.553, 2.69, -2.193], [0.0, 0.0, -2.193], [1.553, 2.69, -2.193], [-1.553, 2.69, -0.294], [0.0, 0.0, -0.294], [1.553, 2.69, -0.294], [1.553, 0.897, 0.294], [-1.553, 0.897, 0.294], [0.0, 3.586, 0.294], [1.553, 0.897, 2.193], [-1.553, 0.897, 2.193], [0.0, 3.586, 2.193], [-1.553, 2.69, 2.781], [0.0, 0.0, 2.781], [1.553, 2.69, 2.781], [-1.552, 2.69, 4.67], [0.001, 0.0, 4.667], [1.554, 2.69, 4.667], [1.552, 0.897, 5.285], [-1.553, 0.894, 5.285], [0.002, 3.588, 5.285], [0.003, 3.588, 7.163], [3.105, 3.585, 7.163], [1.55, 0.897, 7.163], [-1.551, 2.691, 7.778], [4.656, 2.691, 7.8], [1.553, 2.687, 7.801], [-1.529, 2.703, 9.638], [-0.004, 5.367, 9.671], [1.54, 2.692, 9.672], [-3.1, 3.573, 10.278], [-1.561, 0.907, 10.28], [0.001, 3.586, 10.31], [-2.944, 3.287, 12.087], [-1.734, 1.19, 12.088], [-0.018, 3.579, 12.477], [2.318, 2.239, 13.498], [-0.009, 0.889, 13.499], [0.567, 2.582, 14.958], [-2.338, 2.235, 15.024], [-0.588, 4.58, 14.959], [-0.009, 0.89, 16.272], [2.319, 2.236, 16.274], [-0.011, 3.578, 17.622], [-1.772, 1.251, 17.614], [-2.907, 3.22, 17.614], [2.32, 2.234, 18.944], [-0.01, 0.889, 18.934], [-2.34, 2.232, 20.252], [0.557, 2.599, 20.268], [-0.577, 4.561, 20.268], [-0.004, 0.886, 21.578], [2.319, 2.231, 21.59]]}, "structure_relaxed_in_r2scan": {"lattice_angstrom": [[4.659, 2.69, 0.0], [-4.659, 2.69, 0.0], [-1.273, -0.127, 38.682]], "species": ["Si", "Si", "Hf", "Ni", "Ni", "Hf", "Si", "Si", "Ni", "Al", "Al", "Al", "N", "N", "N", "Al", "Al", "Al", "N", "N", "N", "Al", "Al", "Al", "N", "N", "N", "Al", "Al", "Al", "N", "N", "N", "Al", "Al", "Al", "N", "N", "N", "Al", "Al", "Al", "N", "N", "N", "Al", "Al", "Al", "N", "N", "N", "Al", "Al", "Al", "N", "N", "N", "Al", "Al", "Al", "N", "N", "N", "Si", "Si", "Hf", "Ni", "Ni", "Si", "Hf", "Si", "Ni", "Ni", "Hf", "Si", "Si", "Ni", "Ni", "Hf", "Si", "Si", "Ni", "Ni"], "cartesian_positions_angstrom": [[-0.459, 1.372, -15.773], [-1.657, 3.341, -15.77], [1.259, 3.711, -15.713], [3.571, 2.373, -14.469], [1.267, 0.99, -14.32], [-1.042, 2.344, -13.305], [1.898, 2.745, -12.981], [0.514, 4.686, -12.938], [-3.138, 3.594, -11.78], [-0.041, 5.352, -10.283], [1.555, 2.737, -10.273], [-1.489, 2.671, -10.316], [1.557, 0.896, -9.689], [3.108, 3.582, -9.655], [0.016, 3.593, -9.637], [1.556, 0.896, -7.78], [3.11, 3.586, -7.759], [0.006, 3.588, -7.751], [-1.554, 2.692, -7.173], [1.558, 2.684, -7.168], [0.008, 0.005, -7.168], [-1.553, 2.691, -5.272], [0.004, 0.002, -5.27], [1.556, 2.687, -5.27], [1.555, 0.896, -4.676], [-1.551, 0.897, -4.68], [0.002, 3.586, -4.681], [1.553, 0.897, -2.781], [-1.553, 0.897, -2.781], [0.0, 3.586, -2.781], [-1.553, 2.69, -2.193], [0.0, 0.0, -2.193], [1.553, 2.69, -2.193], [-1.553, 2.69, -0.294], [0.0, 0.0, -0.294], [1.553, 2.69, -0.294], [1.553, 0.897, 0.294], [-1.553, 0.897, 0.294], [0.0, 3.586, 0.294], [1.553, 0.897, 2.193], [-1.553, 0.897, 2.193], [0.0, 3.586, 2.193], [-1.553, 2.69, 2.781], [0.0, 0.0, 2.781], [1.553, 2.69, 2.781], [-1.553, 2.69, 4.682], [-0.0, 0.0, 4.68], [1.553, 2.69, 4.68], [1.551, 0.897, 5.275], [-1.553, 0.896, 5.275], [0.001, 3.587, 5.274], [0.002, 3.588, 7.174], [3.104, 3.585, 7.175], [1.55, 0.897, 7.175], [-1.552, 2.691, 7.757], [4.656, 2.691, 7.774], [1.552, 2.688, 7.773], [-1.531, 2.703, 9.653], [-0.001, 5.369, 9.68], [1.542, 2.696, 9.678], [-3.102, 3.584, 10.232], [-1.556, 0.902, 10.232], [0.003, 3.589, 10.268], [-2.936, 3.278, 12.054], [-1.737, 1.198, 12.054], [-0.019, 3.576, 12.471], [2.317, 2.237, 13.452], [-0.011, 0.888, 13.447], [0.567, 2.574, 14.932], [-2.342, 2.232, 15.036], [-0.591, 4.583, 14.932], [-0.01, 0.888, 16.249], [2.318, 2.233, 16.252], [-0.009, 3.58, 17.602], [-1.768, 1.243, 17.603], [-2.911, 3.225, 17.602], [2.321, 2.232, 18.938], [-0.01, 0.889, 18.929], [-2.34, 2.231, 20.244], [0.558, 2.593, 20.263], [-0.578, 4.564, 20.262], [-0.004, 0.886, 21.582], [2.32, 2.234, 21.59]]}}, {"contact_face": "(001)", "contact_strains_percent": [2.2, -1.7], "area_angstrom2": 41.8, "formula": "Al45Hf9N45Ni14Si15", "electron_barrier_eV": 2.55, "hole_barrier_eV": 3.06, "interface_energy_J_per_m2": 2.37, "rough_electron_barrier_at_the_opposite_face_eV": 2.06, "k_mesh": [6, 4, 1], "largest_force_eV_per_angstrom": 0.108, "relaxation_settled": true, "thickest_mixed_layer_angstrom": 0.0, "contact_atoms": 38, "contact_atoms_over_3.6_angstrom_from_the_semiconductors": 27, "structure_from_the_learned_potential": {"lattice_angstrom": [[4.659, 2.69, 0.0], [-6.212, 5.38, 0.0], [-3.558, 1.498, 35.557]], "species": ["Hf", "Hf", "Hf", "Si", "Si", "Si", "Ni", "Ni", "Al", "Al", "Al", "Al", "Al", "N", "N", "N", "N", "N", "Al", "Al", "Al", "Al", "Al", "N", "N", "N", "N", "N", "Al", "Al", "Al", "Al", "Al", "N", "N", "N", "N", "N", "Al", "Al", "Al", "Al", "Al", "N", "N", "N", "N", "N", "Al", "Al", "Al", "Al", "Al", "N", "N", "N", "N", "N", "Al", "Al", "Al", "Al", "Al", "N", "N", "N", "N", "N", "Al", "Al", "Al", "Al", "Al", "N", "N", "N", "N", "N", "Al", "Al", "Al", "Al", "Al", "N", "N", "N", "N", "N", "Al", "Al", "Al", "Al", "Al", "N", "N", "N", "N", "N", "Hf", "Hf", "Hf", "Si", "Si", "Si", "Ni", "Ni", "Ni", "Ni", "Ni", "Ni", "Si", "Si", "Si", "Hf", "Hf", "Hf", "Si", "Si", "Si", "Ni", "Ni", "Ni", "Ni", "Ni", "Ni", "Si", "Si", "Si"], "cartesian_positions_angstrom": [[0.865, 4.71, -13.989], [-0.149, 1.092, -13.992], [-2.794, 5.563, -13.926], [-1.331, 3.306, -12.788], [2.198, 2.577, -12.789], [-0.609, 6.828, -12.682], [-4.563, 6.067, -11.807], [-3.243, 3.778, -11.808], [-1.566, 8.041, -10.258], [-0.032, 5.382, -10.261], [1.559, 2.698, -10.27], [-1.544, 2.691, -10.27], [-3.071, 5.398, -10.103], [3.116, 3.59, -9.706], [0.008, 3.592, -9.706], [1.537, 0.907, -9.645], [-3.105, 3.566, -9.644], [-1.542, 6.282, -9.614], [0.003, 3.587, -7.755], [3.108, 3.589, -7.755], [1.542, 0.902, -7.712], [-3.107, 3.574, -7.712], [-1.543, 6.281, -7.7], [-1.545, 2.688, -7.192], [1.556, 2.697, -7.192], [-3.11, 5.376, -7.188], [-0.006, 0.006, -7.173], [0.003, 5.37, -7.173], [-3.107, 5.378, -5.255], [-1.548, 2.688, -5.262], [0.002, 5.374, -5.252], [-0.003, 0.004, -5.252], [1.555, 2.694, -5.262], [1.553, 0.898, -4.698], [-3.104, 3.584, -4.698], [-1.553, 6.275, -4.698], [3.104, 3.588, -4.692], [0.001, 3.583, -4.692], [1.553, 0.897, -2.781], [-3.106, 3.586, -2.781], [-1.553, 6.276, -2.781], [3.106, 3.586, -2.781], [0.0, 3.586, -2.781], [-3.106, 5.38, -2.193], [-1.553, 2.69, -2.193], [0.0, 5.38, -2.193], [0.0, 0.0, -2.193], [1.553, 2.69, -2.193], [-3.106, 5.38, -0.294], [-1.553, 2.69, -0.294], [0.0, 5.38, -0.294], [0.0, 0.0, -0.294], [1.553, 2.69, -0.294], [1.553, 0.897, 0.294], [-3.106, 3.586, 0.294], [-1.553, 6.276, 0.294], [3.106, 3.586, 0.294], [0.0, 3.586, 0.294], [1.553, 0.897, 2.193], [-3.106, 3.586, 2.193], [-1.553, 6.276, 2.193], [3.106, 3.586, 2.193], [0.0, 3.586, 2.193], [-3.106, 5.38, 2.781], [-1.553, 2.69, 2.781], [0.0, 5.38, 2.781], [0.0, 0.0, 2.781], [1.553, 2.69, 2.781], [-3.11, 5.379, 4.671], [-1.549, 2.688, 4.671], [-0.002, 5.376, 4.671], [0.0, 0.003, 4.672], [1.559, 2.693, 4.671], [1.55, 0.903, 5.283], [-3.106, 3.58, 5.275], [-1.558, 6.277, 5.274], [3.11, 3.588, 5.296], [0.005, 3.58, 5.284], [-1.571, 6.276, 7.151], [-3.114, 3.57, 7.152], [1.548, 0.916, 7.166], [0.015, 3.572, 7.167], [3.123, 3.596, 7.187], [-3.132, 5.363, 7.753], [-0.026, 5.365, 7.753], [-6.193, 5.372, 7.798], [-1.548, 2.709, 7.801], [1.582, 2.706, 7.825], [-0.11, 5.326, 9.6], [-3.209, 5.308, 9.601], [-6.166, 5.353, 9.682], [-1.546, 2.744, 9.687], [1.679, 2.761, 9.73], [-1.674, 6.209, 10.266], [-3.22, 3.513, 10.268], [3.271, 3.681, 10.343], [1.574, 0.954, 10.377], [0.07, 3.581, 10.38], [0.026, 1.787, 12.052], [0.98, 5.288, 12.212], [-2.667, 6.239, 12.222], [-1.423, 3.96, 13.124], [-5.022, 4.82, 13.124], [2.224, 3.05, 13.146], [-1.923, 2.153, 14.417], [4.034, 2.599, 14.419], [0.389, 3.482, 14.434], [1.68, 1.246, 14.434], [-3.218, 4.39, 14.459], [-0.888, 5.736, 14.46], [0.927, 5.272, 15.694], [-0.122, 1.697, 15.707], [-2.712, 6.195, 15.693], [-5.038, 4.833, 16.836], [-1.416, 3.938, 16.837], [2.207, 3.039, 16.833], [0.921, 5.275, 17.986], [-0.125, 1.692, 17.996], [-2.711, 6.186, 17.985], [-3.23, 4.388, 19.223], [0.406, 3.486, 19.241], [4.019, 2.589, 19.252], [-0.896, 5.724, 19.224], [-1.935, 2.141, 19.253], [1.694, 1.254, 19.242], [-5.032, 4.828, 20.484], [-1.415, 3.942, 20.483], [2.203, 3.035, 20.521]]}, "structure_relaxed_in_r2scan": {"lattice_angstrom": [[4.659, 2.69, 0.0], [-6.212, 5.38, 0.0], [-3.523, 1.518, 35.546]], "species": ["Hf", "Hf", "Hf", "Si", "Si", "Si", "Ni", "Ni", "Al", "Al", "Al", "Al", "Al", "N", "N", "N", "N", "N", "Al", "Al", "Al", "Al", "Al", "N", "N", "N", "N", "N", "Al", "Al", "Al", "Al", "Al", "N", "N", "N", "N", "N", "Al", "Al", "Al", "Al", "Al", "N", "N", "N", "N", "N", "Al", "Al", "Al", "Al", "Al", "N", "N", "N", "N", "N", "Al", "Al", "Al", "Al", "Al", "N", "N", "N", "N", "N", "Al", "Al", "Al", "Al", "Al", "N", "N", "N", "N", "N", "Al", "Al", "Al", "Al", "Al", "N", "N", "N", "N", "N", "Al", "Al", "Al", "Al", "Al", "N", "N", "N", "N", "N", "Hf", "Hf", "Hf", "Si", "Si", "Si", "Ni", "Ni", "Ni", "Ni", "Ni", "Ni", "Si", "Si", "Si", "Hf", "Hf", "Hf", "Si", "Si", "Si", "Ni", "Ni", "Ni", "Ni", "Ni", "Ni", "Si", "Si", "Si"], "cartesian_positions_angstrom": [[0.873, 4.702, -13.996], [-0.146, 1.099, -13.99], [-2.824, 5.541, -13.925], [-1.343, 3.301, -12.776], [2.194, 2.569, -12.775], [-0.62, 6.814, -12.688], [-4.595, 6.053, -11.833], [-3.268, 3.75, -11.828], [-1.569, 8.058, -10.294], [-0.02, 5.372, -10.292], [1.553, 2.699, -10.311], [-1.543, 2.684, -10.311], [-3.064, 5.406, -10.181], [3.106, 3.59, -9.696], [0.004, 3.585, -9.696], [1.545, 0.914, -9.639], [-3.094, 3.572, -9.643], [-1.536, 6.287, -9.629], [0.004, 3.587, -7.78], [3.108, 3.59, -7.78], [1.546, 0.901, -7.748], [-3.105, 3.579, -7.75], [-1.544, 6.282, -7.736], [-1.546, 2.69, -7.178], [1.556, 2.697, -7.178], [-3.108, 5.379, -7.171], [-0.004, 0.006, -7.164], [0.003, 5.374, -7.165], [-3.107, 5.379, -5.266], [-1.549, 2.689, -5.272], [0.002, 5.376, -5.265], [-0.003, 0.004, -5.264], [1.554, 2.694, -5.272], [1.553, 0.9, -4.686], [-3.104, 3.586, -4.686], [-1.552, 6.277, -4.685], [3.105, 3.588, -4.682], [0.001, 3.585, -4.682], [1.553, 0.897, -2.781], [-3.106, 3.586, -2.781], [-1.553, 6.276, -2.781], [3.106, 3.586, -2.781], [0.0, 3.586, -2.781], [-3.106, 5.38, -2.193], [-1.553, 2.69, -2.193], [0.0, 5.38, -2.193], [0.0, 0.0, -2.193], [1.553, 2.69, -2.193], [-3.106, 5.38, -0.294], [-1.553, 2.69, -0.294], [0.0, 5.38, -0.294], [0.0, 0.0, -0.294], [1.553, 2.69, -0.294], [1.553, 0.897, 0.294], [-3.106, 3.586, 0.294], [-1.553, 6.276, 0.294], [3.106, 3.586, 0.294], [0.0, 3.586, 0.294], [1.553, 0.897, 2.193], [-3.106, 3.586, 2.193], [-1.553, 6.276, 2.193], [3.106, 3.586, 2.193], [0.0, 3.586, 2.193], [-3.106, 5.38, 2.781], [-1.553, 2.69, 2.781], [0.0, 5.38, 2.781], [0.0, 0.0, 2.781], [1.553, 2.69, 2.781], [-3.114, 5.377, 4.683], [-1.554, 2.687, 4.684], [-0.007, 5.374, 4.683], [-0.004, 0.002, 4.684], [1.556, 2.692, 4.683], [1.547, 0.902, 5.273], [-3.112, 3.58, 5.264], [-1.562, 6.275, 5.264], [3.107, 3.588, 5.284], [0.001, 3.58, 5.272], [-1.577, 6.272, 7.163], [-3.122, 3.57, 7.163], [1.543, 0.912, 7.178], [0.009, 3.572, 7.177], [3.116, 3.594, 7.197], [-3.136, 5.362, 7.733], [-0.031, 5.365, 7.731], [-6.201, 5.368, 7.768], [-1.556, 2.707, 7.767], [1.574, 2.702, 7.795], [-0.106, 5.33, 9.61], [-3.207, 5.312, 9.612], [-6.176, 5.354, 9.681], [-1.551, 2.739, 9.68], [1.659, 2.751, 9.737], [-1.67, 6.217, 10.227], [-3.212, 3.514, 10.226], [3.246, 3.672, 10.285], [1.565, 0.944, 10.32], [0.054, 3.579, 10.319], [-0.014, 1.768, 12.078], [1.028, 5.323, 12.226], [-2.603, 6.252, 12.239], [-1.385, 3.965, 13.114], [-4.994, 4.844, 13.112], [2.232, 3.05, 13.13], [-1.905, 2.149, 14.42], [4.044, 2.607, 14.431], [0.401, 3.486, 14.444], [1.695, 1.248, 14.431], [-3.193, 4.395, 14.46], [-0.866, 5.75, 14.454], [0.948, 5.28, 15.678], [-0.102, 1.702, 15.694], [-2.692, 6.201, 15.677], [-5.02, 4.841, 16.819], [-1.398, 3.94, 16.821], [2.233, 3.051, 16.821], [0.945, 5.286, 17.982], [-0.104, 1.7, 17.991], [-2.682, 6.197, 17.981], [-3.204, 4.395, 19.214], [0.432, 3.497, 19.229], [4.046, 2.601, 19.248], [-0.872, 5.736, 19.215], [-1.91, 2.155, 19.25], [1.721, 1.263, 19.225], [-5.004, 4.843, 20.473], [-1.384, 3.955, 20.475], [2.224, 3.042, 20.503]]}}], "notes_on_the_results": {"notes": ["the search could add or remove atoms at the chemical potentials given, as if from a reservoir, and the interface energy includes what that gained; had the two crystals been their only source, with pure elements left over, the same cells would give 2.67 J/m², or less if those elements reacted in turn"]}, "run_times": ["structure search with the learned potential PET-MAD, 2 runs (83 to 128 atoms): 440 to 729 s each on 16 vCPUs (AMD EPYC).", "r²SCAN relaxation in our DFT code, 2 runs (83 to 128 atoms): 89 to 116 s each on 16 vCPUs (AMD EPYC).", "r²SCAN single point in our DFT code (83 atoms): 328 s on 16 vCPUs (AMD EPYC).", "r²SCAN single point in our DFT code (128 atoms): 99 s on 16 vCPUs (AMD EPYC)."]}